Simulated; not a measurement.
{"formula": "Ca5Rh", "space_group": "C2/m", "property": "electric field gradients and quadrupole couplings", "method": {"name": "r²SCAN", "program": "dft", "known_error": "In our tests on 74 crystals, 83 quadrupole couplings of various elements lay typically 10% from the measured ones, and within 25% four times in five, though small ones can be far off."}, "notes": ["The gradients are for atoms at rest. Vzz is the tensor's principal value of largest size. A coupling is the size of eQVzz/h, for the isotope's tabulated quadrupole moment Q (Stone, IAEA, INDC(NDS)-0833, 2021). A site's number counts its element's sites in the structure's order."], "caution": "Some of these results are doubtful; see the notes after them.", "structure": {"cell": {"a": 13.109, "b": 3.687, "c": 9.417, "beta": 114.36}, "sites": [["Ca", "2a", 0, 0, 0], ["Ca", "4i", 0.3345, 0, 0.2283], ["Ca", "4i", 0.3838, 0, 0.6146], ["Rh", "2c", 0, 0, 0.5]], "relaxed_in": "r²SCAN", "starting_structure": "a calculated one from the Alexandria database"}, "values": {"sites": {"Ca1": {"Vzz_1e21_V_per_m2": 0.48, "asymmetry": 0.79, "Vzz_axis": "at 90° to its shortest bond (to Ca)", "isotope": "43Ca", "quadrupole_coupling_size_MHz": 0.477, "highest_NQR_line_MHz": 0.095}, "Ca2": {"Vzz_1e21_V_per_m2": 1.33, "asymmetry": 0.59, "Vzz_axis": "at 89° to its shortest bond (to Rh)", "isotope": "43Ca", "quadrupole_coupling_size_MHz": 1.32, "highest_NQR_line_MHz": 0.272}, "Ca3": {"Vzz_1e21_V_per_m2": 2.35, "asymmetry": 0.36, "Vzz_axis": "at 89° to its shortest bond (to Rh)", "isotope": "43Ca", "quadrupole_coupling_size_MHz": 2.32, "highest_NQR_line_MHz": 0.491}, "Rh": {"Vzz_1e21_V_per_m2": 4.33, "asymmetry": 0.56}}}, "ground_state": {"method": "r²SCAN", "program": "dft", "energy_above_hull_meV_per_atom": 89, "magnetic_order": "none"}, "notes_on_the_results": {"notes": ["At Ca1, a coarser mesh of k-points changes the gradient by 12%.", "At Rh, a coarser mesh of k-points may change the gradient by up to a quarter, or by 0.04 × 10²¹ V/m² where it is small.", "The remaining notes are on the crystal's structure and ground state.", "The crystal lies 89 meV per atom above another structure of this formula, one from the Materials Project in space group Pnma.", "No moments are counted, by the atomic spheres and the net moment, but the run that gives the ground state's energy is spin-polarised, which the real crystal may not be. Its spin density's absolute value adds up to 0.31 μB per atom. Other results here may be for a state without spin."]}, "run_times": {"this_property": ["r²SCAN single point with electric field gradients, 2 runs (12 atoms): 27 s (225 k-points) and 31 s (480 k-points) on 16 vCPUs (Intel Xeon)."]}}